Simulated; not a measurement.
{"series": "Guests put into the same voids of amorphous Ni₆₀Nb₄₀, in which only the guest changes", "guest": "Re", "host": "amorphous Ni₆₀Nb₄₀", "what": "One extra Re atom, put in turn into each cell's roomiest void and the roomiest that lies 4.5 Å or more from that, and the lowest way that was found out of the place in which it comes to rest. That can be the site of a host atom, which it has pushed away. These are single hops, often uphill or with neighbours moving too, and not a path across the film.", "method": "Plane-wave PAW DFT in our DFT code, in neutral cells at the host's own lattice, with a Gaussian smearing of 0.1 eV and no vibrational terms. r²SCAN relaxed the atoms to about 0.025 eV/Å, and ran climbing-image elastic bands to 0.06, at the one k-point (¼, ¼, ¼) and without the program's default test that a top has only one unstable direction. Its energies are single points with a search for lower electronic states, on a shifted 2×2×2 mesh, with a smooth cutoff centred on 510 eV, and are extrapolated to no smearing. PBEsol and RPBE have the same structures, scaled to the host's volume in that functional, with no relaxation or search of their own, so a very low barrier can come out negative. They start from r²SCAN's state, or for a foreign guest from V to Ni afresh, with a moment on it.", "search": "The learned potential PET-MAD-S 1.6 let the guest fall, up to six times, to any lower state that it found within 2 Å or behind a barrier under 0.3 eV. It then pulled it in up to 16 directions until it rested in a well 2 Å or more away, and relaxed up to six of those paths. r²SCAN ran up to four of the lowest. From r²SCAN's start, another learned potential then made bands to up to 32 points around the guest, and r²SCAN ran up to three of the lowest. Where r²SCAN met a lower start, both searches proposed again from there, for up to six rounds in all. r²SCAN's lowest band from the last start that moves the guest 1.8 Å or more is given, with any that ends in a well preferred.", "definitions": "The solution energy is the cell's with the guest, less the host's and that of an atom of the guest's element. Where the host relaxed to a lower state once the guest was taken out, that state is the reference (host_settled_by_eV). The barrier is the path's top over its start, and the top over the element is the sum of those two. Any settling of the glass along the path counts in its top and end. An element's reference is its crystal, relaxed in each functional: hexagonal close-packed Re. A rate is (kT/h) exp(−barrier/kT), with that prefactor assumed, for a guest that is already at the start. It ignores the hop back, and so is no rate of diffusion. Neighbours lie within 0.45 Å of the sum of the two covalent radii. Charges and volumes are Bader's, and are null where the program warned of unstable basins at or beside the guest, and for Be, whose charges proved erratic. Moments are Hirshfeld's, and in a host that is otherwise no magnet a small one on the cell alone may be an artefact. atoms_near lists those within 3.6 Å of the guest, by their x, y and z from it in Å. band is at the one k-point, and gives each image's distance of the guest from its start in Å, and its energy in eV. Of the other bands, an unfinished one was usually stopped as too high, so its top is no saddle, and one to no well ends under 0.05 eV below its top. band's_warnings are the program's own codes. estimated_change_at_a_relaxed_volume_eV comes from the pressures and the bulk modulus, and isn't included in any value.", "lab_check": "This missed its check. In 16 scored cases in glasses of metals alone, the main method's mean barrier was on average 48% from the measured activation energy of diffusion (Hahn et al., 1987; Dörner and Mehrer, 1991; Sharma et al., 1994; Faupel et al., 2003; Rigoni et al., 2024), and too low in all, where our mark was 20%. So these single hops' barriers and rates shouldn't be taken for those of long-range diffusion. Changes between guests in one glass were off by a mean of 0.18 eV, or 65% of their measured size, and 8 of the 8 over 0.3 eV had the right sign. Ag's mean barrier in CuZr was 32% over a doubtful measurement that we had set aside beforehand. No solution energy was checked.", "known_errors": "Sites differ, so in nitrides and carbides a case's mean solution energy has a standard error of about 0.24 eV (34% of its typical size), and its mean barrier one of 0.23 eV (18%). In other hosts those are 0.16 eV (26%) and 0.18 eV (16%). A missed path leaves a barrier too high, and a missed site leaves a solution energy too high and usually its barrier too low. A settling of the glass that no run exposed counts as binding, and leaves a solution energy too low. The later rounds of the search lowered the first round's top by over 0.1 eV in 161 of 791 voids. In 5% of hops the motion across the top is chiefly the host's, so the barrier of the guest's own step may differ. In 15 cases, a search twice as hard from another seed moved 90 solution energies by a mean of 0.24 eV (31% of their mean size): 22 down and 14 up by over 0.1 eV, and at worst by 2.0. It moved 88 barriers by a mean of 0.29 eV (22% of their mean size): 22 down and 24 up by over 0.1 eV, and at worst by 2.5. It moved those 15 cases' mean barriers by a mean of 0.16 eV (12% of their mean size). Going from the one k-point to the mesh moved 1309 barriers of voids and vacancies by a mean of 0.05 eV (5% of their mean size), and a 3×3×3 mesh then moved 16 voids' barriers by a mean of 0.02 eV (1% of their mean size). VASP's r²SCAN, on the same structures, differed from 23 barriers by a mean of 0.005 eV (0.5% of their mean size). The test of a top's order left 13 voids' barriers unchanged, 12 of them in metallic glasses. Three more, in trial cells of nitrides, gave no comparison, as the repeat found a lower start. No larger cell was tried.", "the_host": {"cells": "3 periodic cells with no surface, chosen from four or five for a low energy and no strong Bragg peak, though so small a cell can be partly ordered or demixed. Learned potentials quenched them from the melt (NEP89, under 1 GPa, at about 1, 2 and 6 K/ps). The learned PET-MAD-S 1.6 annealed each briefly and kept whichever of 580 or more local disturbances, swaps of unlike atoms among them, lowered it, and r²SCAN relaxed it to about zero stress. Such a glass can still settle further, and a deposited film can be more porous, less pure or crystalline.", "atoms_in_a_cell": {"Nb": 40, "Ni": 60}, "in_r²SCAN_without_spin": {"density_g_cm3": 8.9, "one_cell's_rough_bulk_modulus_GPa": 210, "states_at_the_Fermi_level_per_eV_and_atom": 0.9, "mean_Bader_charges_e": {"Nb": 0.94, "Ni": -0.62}}}, "over_the_voids": {"solution_energy_eV": {"count": 6, "mean": {"r²SCAN": 0.48, "PBEsol": 0.58, "RPBE": 0.53}, "r²SCAN's_range": [-0.18, 1.08], "r²SCAN's_standard_error": 0.21, "methods'_agreement_beyond_0.05_eV": {"on_each_member's_sign": {"agree": 4, "disagree": 0, "too_close_to_tell": 2}, "on_each_pair's_order": {"agree": 15, "disagree": 0}}}, "barrier_eV": {"count": 6, "mean": {"r²SCAN": 1.69, "PBEsol": 1.67, "RPBE": 1.54}, "r²SCAN's_range": [2.38], "r²SCAN's_standard_error": 0.16, "methods'_agreement_beyond_0.05_eV": {"on_each_member's_sign": {"agree": 6, "disagree": 0}, "on_each_pair's_order": {"agree": 13, "disagree": 0, "too_close_to_tell": 2}}}, "top_over_the_element_eV": {"count": 6, "mean": {"r²SCAN": 2.18, "PBEsol": 2.24, "RPBE": 2.07}, "r²SCAN's_range": [2.71], "r²SCAN's_standard_error": 0.17, "methods'_agreement_beyond_0.05_eV": {"on_each_member's_sign": {"agree": 6, "disagree": 0}, "on_each_pair's_order": {"agree": 13, "disagree": 1, "too_close_to_tell": 1}}}}, "voids": [{"cell": 1, "took_the_site_of_a_host_atom": "Ni", "solution_energy_eV": {"r²SCAN": 0.04, "PBEsol": 0.2, "RPBE": 0.21}, "barrier_eV": {"r²SCAN": 2.38, "PBEsol": 2.41, "RPBE": 2.25}, "top_over_the_element_eV": {"r²SCAN": 2.42, "PBEsol": 2.61, "RPBE": 2.47}, "end_over_start_eV": {"r²SCAN": 1.84, "PBEsol": 1.9, "RPBE": 1.71}, "log10_of_the_hop's_rate_per_s": {"100 °C": {"r²SCAN": -19.3, "PBEsol": -19.6, "RPBE": -17.6, "spread": 2.0}, "400 °C": {"r²SCAN": -4.7, "PBEsol": -4.9, "RPBE": -3.7, "spread": 1.2}}, "in_r²SCAN": {"start's_distance_from_the_void_Å": 1.7, "at_the_start": {"neighbours": {"Nb": {"count": 8, "shortest_Å": 2.64, "mean_Å": 2.84}, "Ni": {"count": 5, "shortest_Å": 2.51, "mean_Å": 2.71}}, "charge_e": -0.96, "volume_Å³": 19.0, "moment_μB": 0.0}, "host_atoms_displaced_over_1_Å_at_the_start": {"Ni": 3}, "rise_in_the_cell's_pressure_on_insertion_GPa": 2.44, "estimated_change_at_a_relaxed_volume_eV": {"solution_energy": -0.12, "barrier": -0.08}, "at_the_top": {"neighbours": {"Nb": {"count": 7, "shortest_Å": 2.53, "mean_Å": 2.97}, "Ni": {"count": 5, "shortest_Å": 2.44, "mean_Å": 2.75}}, "charge_e": -0.68, "volume_Å³": 20.3, "moment_μB": 0.0, "atoms_near": "Ni 0.15 1.86 -1.57; Ni 1.24 -0.11 2.20; Nb -1.34 -1.27 1.74; Nb 2.57 0.46 -0.49; Ni -2.41 -1.09 -0.64; Nb -1.29 0.12 -2.57; Ni 1.87 -1.73 -1.45; Nb -2.78 1.11 -0.09; Nb -0.40 -2.92 -0.92; Nb 1.74 -2.32 1.09; Ni 1.98 2.14 1.07; Ni -1.98 1.08 2.30; Nb 0.03 2.32 2.68"}, "moving_most_across_the_top": "the guest", "at_the_end": {"neighbours": {"Nb": {"count": 7, "shortest_Å": 2.58, "mean_Å": 2.87}, "Ni": {"count": 5, "shortest_Å": 2.53, "mean_Å": 2.68}}, "charge_e": -0.77, "volume_Å³": 19.5, "moment_μB": 0.0}, "jump_Å": 2.22, "neighbours_left_behind": 6, "other_atoms_that_moved_over_1_Å": ["Ni 1.9"], "band": [[0.0, 0.0], [0.0, 0.46], [0.1, 1.24], [0.2, 1.1], [0.7, 1.82], [1.5, 2.38], [2.2, 1.83], [2.3, 2.03], [2.3, 1.63], [2.3, 2.03], [2.2, 1.83]], "band's_warnings": ["neb_end_point"], "other_bands'_tops_eV": ["2.60", "2.63", "2.68", "2.68 (unfinished)", "2.95 (unfinished)"], "moved_with_spin": false, "rise_in_the_cell's_pressure_from_start_to_top_GPa": 0.73}}, {"cell": 1, "solution_energy_eV": {"r²SCAN": 0.68, "PBEsol": 0.75, "RPBE": 0.74}, "barrier_eV": {"r²SCAN": 1.6, "PBEsol": 1.53, "RPBE": 1.37}, "top_over_the_element_eV": {"r²SCAN": 2.28, "PBEsol": 2.28, "RPBE": 2.11}, "end_over_start_eV": {"r²SCAN": 1.29, "PBEsol": 1.17, "RPBE": 1.05}, "log10_of_the_hop's_rate_per_s": {"100 °C": {"r²SCAN": -8.7, "PBEsol": -7.7, "RPBE": -5.6, "spread": 3.1}, "400 °C": {"r²SCAN": 1.2, "PBEsol": 1.7, "RPBE": 2.9, "spread": 1.7}}, "in_r²SCAN": {"start's_distance_from_the_void_Å": 0.6, "at_the_start": {"neighbours": {"Nb": {"count": 6, "shortest_Å": 2.58, "mean_Å": 2.98}, "Ni": {"count": 6, "shortest_Å": 2.29, "mean_Å": 2.4}}, "charge_e": -0.41, "volume_Å³": 16.7, "moment_μB": 0.0, "atoms_near": "Ni -1.21 1.19 1.53; Ni 0.38 -2.20 0.56; Ni -0.81 0.50 -2.20; Ni 1.67 0.88 -1.49; Ni 1.32 1.70 1.18; Ni 0.53 -1.57 -1.91; Nb -2.28 -1.07 -0.55; Nb -0.04 2.82 -0.73; Nb 2.68 -1.13 -0.12; Nb 1.38 -0.62 2.52; Nb -1.68 -1.30 2.37; Nb -2.60 2.00 -0.66; Ni -1.21 -3.14 -1.11"}, "host_atoms_displaced_over_1_Å_at_the_start": {}, "rise_in_the_cell's_pressure_on_insertion_GPa": 2.47, "estimated_change_at_a_relaxed_volume_eV": {"solution_energy": -0.12, "barrier": -0.02}, "at_the_top": {"neighbours": {"Nb": {"count": 6, "shortest_Å": 2.39, "mean_Å": 3.07}, "Ni": {"count": 7, "shortest_Å": 2.37, "mean_Å": 2.57}}, "charge_e": -0.27, "volume_Å³": 17.4, "moment_μB": 0.0, "atoms_near": "Ni 0.65 2.18 -0.68; Ni -2.11 0.55 -0.98; Nb 1.54 -1.54 0.98; Ni -0.67 -1.65 -1.70; Ni 1.84 1.25 1.40; Ni 0.00 0.52 2.61; Ni 2.50 0.44 -0.82; Ni -2.26 0.19 1.65; Nb -1.01 2.43 1.13; Nb -2.39 -1.75 0.29; Nb -0.60 -1.86 2.61; Ni -0.27 -3.32 0.23; Nb 1.98 -1.71 -2.12; Ni 1.07 0.31 -3.34; Nb -0.58 2.14 -2.83"}, "moving_most_across_the_top": "Ni, 2.4 Å from the guest", "at_the_end": {"neighbours": {"Nb": {"count": 5, "shortest_Å": 2.38, "mean_Å": 2.87}, "Ni": {"count": 8, "shortest_Å": 2.34, "mean_Å": 2.63}}, "charge_e": -0.38, "volume_Å³": 17.0, "moment_μB": 0.0}, "jump_Å": 2.36, "neighbours_left_behind": 6, "other_atoms_that_moved_over_1_Å": ["Nb 1.3", "Ni 1.1"], "band": [[0.0, 0.0], [0.2, 0.14], [0.7, 0.59], [1.2, 0.88], [1.5, 0.57], [1.7, 0.04], [1.8, 0.45], [2.1, 1.25], [2.2, 1.48], [2.3, 1.32], [2.4, 1.13]], "other_bands'_tops_eV": ["1.73", "1.74", "1.77", "1.30 (to no well)", "1.73 (unfinished)"], "moved_with_spin": false, "rise_in_the_cell's_pressure_from_start_to_top_GPa": 0.19}}, {"cell": 2, "took_the_site_of_a_host_atom": "Nb", "solution_energy_eV": {"r²SCAN": 1.08, "PBEsol": 1.13, "RPBE": 0.95}, "barrier_eV": {"r²SCAN": 1.62, "RPBE": 1.61}, "top_over_the_element_eV": {"r²SCAN": 2.71, "PBEsol": 2.79, "RPBE": 2.56}, "end_over_start_eV": {"r²SCAN": 0.23, "PBEsol": 0.21, "RPBE": 0.27}, "log10_of_the_hop's_rate_per_s": {"100 °C": {"r²SCAN": -9.0, "PBEsol": -9.6, "RPBE": -8.9, "spread": 0.7}, "400 °C": {"r²SCAN": 1.0, "PBEsol": 0.7, "RPBE": 1.1, "spread": 0.4}}, "in_r²SCAN": {"start's_distance_from_the_void_Å": 1.4, "at_the_start": {"neighbours": {"Nb": {"count": 6, "shortest_Å": 2.59, "mean_Å": 2.69}, "Ni": {"count": 6, "shortest_Å": 2.52, "mean_Å": 2.73}}, "charge_e": -0.88, "volume_Å³": 18.3, "moment_μB": 0.0, "atoms_near": "Ni -1.86 -0.70 -1.54; Nb 2.01 0.55 1.53; Ni 2.33 -0.27 -1.08; Ni -2.07 -1.30 0.85; Nb 0.12 -2.54 -0.60; Nb -2.20 1.48 0.04; Nb 0.99 2.29 -0.88; Nb 0.30 -0.15 -2.77; Ni -0.04 2.42 1.51; Nb -0.10 -1.52 2.43; Ni -1.44 0.55 2.45; Ni 2.13 -1.78 0.89; Ni -1.34 1.63 -2.47"}, "host_atoms_displaced_over_1_Å_at_the_start": {"Nb": 1, "Ni": 1}, "rise_in_the_cell's_pressure_on_insertion_GPa": 2.49, "estimated_change_at_a_relaxed_volume_eV": {"solution_energy": -0.13, "barrier": -0.07}, "at_the_top": {"neighbours": {"Nb": {"count": 6, "shortest_Å": 2.48, "mean_Å": 2.86}, "Ni": {"count": 7, "shortest_Å": 2.3, "mean_Å": 2.77}}, "charge_e": -0.58, "volume_Å³": 18.5, "moment_μB": 0.0}, "moving_most_across_the_top": "the guest", "at_the_end": {"neighbours": {"Nb": {"count": 5, "shortest_Å": 2.39, "mean_Å": 2.82}, "Ni": {"count": 8, "shortest_Å": 2.45, "mean_Å": 2.66}}, "charge_e": -0.46, "volume_Å³": 17.1, "moment_μB": 0.0}, "jump_Å": 2.83, "neighbours_left_behind": 6, "other_atoms_that_moved_over_1_Å": ["Nb 1.9", "Nb 1.6", "Ni 1.6", "Ni 1.3"], "band": [[0.0, 0.0], [0.1, 0.29], [0.5, 0.89], [0.8, 1.18], [1.5], [2.3, 0.81], [2.8, 0.16]], "other_bands'_tops_eV": ["1.43", "1.59 (unfinished)", "1.94 (unfinished)"], "proposed_paths_that_gave_no_band": 1, "moved_with_spin": false, "rise_in_the_cell's_pressure_from_start_to_top_GPa": 0.63}}, {"cell": 2, "took_the_site_of_a_host_atom": "Ni", "solution_energy_eV": {"r²SCAN": 0.94, "PBEsol": 1.02, "RPBE": 0.86}, "barrier_eV": {"r²SCAN": 1.36, "RPBE": 1.18}, "top_over_the_element_eV": {"r²SCAN": 2.31, "PBEsol": 2.35, "RPBE": 2.04}, "end_over_start_eV": {"r²SCAN": 0.46, "PBEsol": 0.43, "RPBE": 0.43}, "log10_of_the_hop's_rate_per_s": {"100 °C": {"r²SCAN": -5.5, "PBEsol": -5.1, "RPBE": -3.1, "spread": 2.4}, "400 °C": {"r²SCAN": 2.9, "PBEsol": 3.2, "RPBE": 4.3, "spread": 1.4}}, "in_r²SCAN": {"start's_distance_from_the_void_Å": 2.8, "at_the_start": {"neighbours": {"Nb": {"count": 8, "shortest_Å": 2.55, "mean_Å": 2.88}, "Ni": {"count": 5, "shortest_Å": 2.46, "mean_Å": 2.64}}, "charge_e": -0.88, "volume_Å³": 18.7, "moment_μB": 0.0, "atoms_near": "Ni -2.26 0.80 -0.57; Ni 0.60 2.11 1.17; Ni 2.04 0.23 1.50; Nb -1.52 -1.84 -0.88; Nb 2.13 1.31 -1.01; Nb -0.53 0.41 -2.62; Nb 0.05 -0.32 2.75; Ni -0.39 2.51 -1.17; Nb 1.85 -2.16 0.64; Nb -2.49 -0.17 1.53; Ni -0.58 -2.49 1.47; Nb 1.71 -1.47 -1.96; Nb -1.73 2.83 1.05"}, "host_atoms_displaced_over_1_Å_at_the_start": {"Ni": 2}, "rise_in_the_cell's_pressure_on_insertion_GPa": 2.5, "estimated_change_at_a_relaxed_volume_eV": {"solution_energy": -0.13, "barrier": -0.05}, "at_the_top": {"neighbours": {"Nb": {"count": 5, "shortest_Å": 2.48, "mean_Å": 2.76}, "Ni": {"count": 6, "shortest_Å": 2.31, "mean_Å": 2.57}}, "charge_e": -0.62, "volume_Å³": 17.3, "moment_μB": 0.0}, "moving_most_across_the_top": "Ni, 2.3 Å from the guest", "at_the_end": {"neighbours": {"Nb": {"count": 6, "shortest_Å": 2.5, "mean_Å": 2.93}, "Ni": {"count": 7, "shortest_Å": 2.37, "mean_Å": 2.62}}, "charge_e": -0.51, "volume_Å³": 17.3, "moment_μB": 0.0}, "jump_Å": 2.22, "neighbours_left_behind": 5, "other_atoms_that_moved_over_1_Å": ["Ni 2.1", "Ni 1.8", "Ni 1.4"], "band": [[0.0, 0.0], [0.2, 0.2], [0.7, 0.65], [0.9, 0.8], [1.1, 1.05], [1.4, 1.25], [1.6, 1.28], [1.8, 1.34], [1.9, 1.21], [2.1, 0.61], [2.2, 0.35]], "other_bands'_tops_eV": ["1.54 (unfinished)", "1.63 (unfinished)", "1.81 (unfinished)", "2.40 (unfinished)"], "moved_with_spin": false, "rise_in_the_cell's_pressure_from_start_to_top_GPa": 0.44}}, {"cell": 3, "took_the_site_of_a_host_atom": "Ni", "solution_energy_eV": {"PBEsol": 0.44, "RPBE": 0.42}, "barrier_eV": {"PBEsol": 1.24, "RPBE": 1.15}, "top_over_the_element_eV": {"PBEsol": 1.68, "RPBE": 1.57}, "end_over_start_eV": {"PBEsol": 0.29, "RPBE": 0.28}, "log10_of_the_hop's_rate_per_s": {"100 °C": {"r²SCAN": -5.1, "PBEsol": -3.9, "RPBE": -2.6, "spread": 2.5}, "400 °C": {"r²SCAN": 3.2, "PBEsol": 3.9, "RPBE": 4.6, "spread": 1.4}}, "in_r²SCAN": {"start's_distance_from_the_void_Å": 2.1, "at_the_start": {"neighbours": {"Nb": {"count": 5, "shortest_Å": 2.5, "mean_Å": 2.95}, "Ni": {"count": 8, "shortest_Å": 2.41, "mean_Å": 2.59}}, "charge_e": -0.42, "volume_Å³": 17.0, "moment_μB": 0.0, "atoms_near": "Ni 1.32 1.38 1.46; Ni -0.97 1.13 -1.91; Ni -1.49 -1.05 1.63; Ni -2.29 0.89 0.23; Nb 2.23 -0.86 -0.72; Ni 1.14 2.16 -0.83; Nb -1.90 -1.53 -1.03; Ni 0.27 -2.60 0.64; Nb 1.07 -0.94 2.41; Ni 0.47 -2.21 -1.75; Ni -1.06 1.40 2.26; Nb -0.88 3.26 0.23; Nb 1.35 1.05 -2.96"}, "host_atoms_displaced_over_1_Å_at_the_start": {"Ni": 1}, "rise_in_the_cell's_pressure_on_insertion_GPa": 2.39, "estimated_change_at_a_relaxed_volume_eV": {"solution_energy": -0.12, "barrier": -0.02}, "at_the_top": {"neighbours": {"Nb": {"count": 4, "shortest_Å": 2.57, "mean_Å": 2.78}, "Ni": {"count": 8, "shortest_Å": 2.4, "mean_Å": 2.71}}, "charge_e": -0.31, "volume_Å³": 17.9, "moment_μB": 0.0}, "moving_most_across_the_top": "Nb, 2.6 Å from the guest", "at_the_end": {"neighbours": {"Nb": {"count": 5, "shortest_Å": 2.54, "mean_Å": 2.92}, "Ni": {"count": 7, "shortest_Å": 2.33, "mean_Å": 2.56}}, "charge_e": -0.34, "volume_Å³": 17.6, "moment_μB": 0.0}, "jump_Å": 2.56, "neighbours_left_behind": 7, "other_atoms_that_moved_over_1_Å": ["Ni 2.7", "Ni 2.6", "Nb 2.4", "Ni 1.8", "Ni 1.1"], "band": [[0.0, 0.0], [0.1, 0.44], [0.5, 1.12], [1.0, 1.38], [1.3, 1.04], [1.6, 0.83], [1.7, 0.9], [1.8, 0.9], [2.1, 0.57], [2.5, 0.41], [2.6, 0.31]], "other_bands'_tops_eV": ["1.41", "1.41", "1.83 (unfinished)", "2.56 (unfinished)", "2.89 (unfinished)"], "moved_with_spin": false, "rise_in_the_cell's_pressure_from_start_to_top_GPa": 0.21}}, {"cell": 3, "took_the_site_of_a_host_atom": "Ni", "solution_energy_eV": {"r²SCAN": -0.18, "PBEsol": -0.08, "RPBE": -0.03}, "barrier_eV": {"r²SCAN": 1.87, "PBEsol": 1.84, "RPBE": 1.68}, "top_over_the_element_eV": {"r²SCAN": 1.68, "PBEsol": 1.75, "RPBE": 1.65}, "end_over_start_eV": {"r²SCAN": 0.75, "PBEsol": 0.71, "RPBE": 0.65}, "log10_of_the_hop's_rate_per_s": {"100 °C": {"r²SCAN": -12.3, "PBEsol": -11.9, "RPBE": -9.8, "spread": 2.5}, "400 °C": {"r²SCAN": -0.8, "PBEsol": -0.6, "RPBE": 0.6, "spread": 1.4}}, "in_r²SCAN": {"start's_distance_from_the_void_Å": 2.1, "at_the_start": {"neighbours": {"Nb": {"count": 6, "shortest_Å": 2.56, "mean_Å": 2.86}, "Ni": {"count": 6, "shortest_Å": 2.47, "mean_Å": 2.62}}, "charge_e": -0.63, "volume_Å³": 18.3, "moment_μB": 0.0}, "host_atoms_displaced_over_1_Å_at_the_start": {"Ni": 2}, "rise_in_the_cell's_pressure_on_insertion_GPa": 2.17, "estimated_change_at_a_relaxed_volume_eV": {"solution_energy": -0.1, "barrier": -0.04}, "at_the_top": {"neighbours": {"Nb": {"count": 5, "shortest_Å": 2.63, "mean_Å": 2.72}, "Ni": {"count": 7, "shortest_Å": 2.5, "mean_Å": 2.75}}, "charge_e": -0.67, "volume_Å³": 18.6, "moment_μB": 0.0, "atoms_near": "Ni -1.67 -0.91 1.62; Ni 0.34 -0.40 2.52; Ni 0.46 -2.40 0.89; Nb 1.94 -1.40 -1.09; Ni -0.58 0.07 -2.56; Nb 1.19 1.85 1.46; Ni -0.73 2.13 -1.46; Nb 1.63 1.36 -1.65; Nb -2.63 0.53 -0.43; Nb -1.71 -2.00 -1.24; Ni -1.71 1.85 1.71; Ni 3.09 0.17 0.76"}, "moving_most_across_the_top": "Ni, 2.7 Å from the guest", "at_the_end": {"neighbours": {"Nb": {"count": 5, "shortest_Å": 2.5, "mean_Å": 2.78}, "Ni": {"count": 7, "shortest_Å": 2.44, "mean_Å": 2.71}}, "charge_e": -0.59, "volume_Å³": 17.9, "moment_μB": 0.0}, "jump_Å": 2.26, "neighbours_left_behind": 6, "other_atoms_that_moved_over_1_Å": ["Ni 2.7", "Ni 2.4"], "band": [[0.0, 0.0], [0.1, 0.17], [0.7, 1.16], [1.0, 1.87], [1.1, 1.85], [1.3, 1.7], [1.4, 1.76], [1.7, 1.54], [2.0, 1.09], [2.2, 0.9], [2.3, 0.68]], "other_bands'_tops_eV": ["2.65 (unfinished)", "2.69 (unfinished)", "3.00 (unfinished)"], "moved_with_spin": false, "rise_in_the_cell's_pressure_from_start_to_top_GPa": 0.4}}], "run_times": ["a search for paths on the learned potential PET-MAD-S 1.6 (101 atoms): 3,105 s on 16 vCPUs (AMD EPYC).", "r²SCAN relaxations and elastic bands in our DFT code, for a guest in a void, 12 runs (101 atoms): 39 to 120 s each on one H100.", "searches for saddles and their ends with a learned potential, and not DFT, 6 runs (101 atoms): 40 to 95 s each on one shared H100.", "searches for lower electronic states, and single points in r²SCAN, PBEsol and RPBE, in our DFT code, 6 runs (101 atoms): 110 to 141 s each on one H100.", "r²SCAN relaxation of an element's crystal in our DFT code (2 atoms): 13 s on 8 vCPUs (AMD EPYC).", "PBEsol relaxation of an element's crystal in our DFT code (2 atoms): 9 s on 8 vCPUs (AMD EPYC).", "RPBE relaxation of an element's crystal in our DFT code (2 atoms): 10 s on 8 vCPUs (AMD EPYC).", "searches for lower electronic states, and single points in r²SCAN, PBEsol and RPBE, in our DFT code, 3 runs (100 atoms): 40 to 52 s each on one H200."]}